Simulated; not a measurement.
{"material": "amorphous Sm₀.₆Lu₀.₄O₁.₀₉N₀.₂₇ on 4H-SiC", "family": "amorphous insulators on GaN and silicon carbide", "design": {"channel": "4H-SiC", "host": "Sm", "guest": "Lu", "share": 0.4, "nitrogen": 0.2}, "what": "one periodic stack of amorphous Sm₀.₆Lu₀.₄O₁.₀₉N₀.₂₇ and 4H-SiC(0001), with two interfaces", "formula": "Lu16Sm24C120H24N14O51Si120", "method": "Quenched from the melt with the learned potential PET-MAD, and partly relaxed in r²SCAN (our DFT code) with the channel's inner planes held. The barriers use this stack's line-up, HSE06 edges for the channel, and dielectric-dependent PBE0 edges for the vibrating glass. The channel is two mirrored halves, whose backs are capped with hydrogen and face each other across a gap.", "check_against_measurements": {"summary": "Barriers for holes were compared with 18 photoemission values from three groups, mostly of simple oxides on GaN. A change of insulator within one group's values was 0.63 eV off, against 1.03 eV for predicting no change, but among the metal oxides alone it was hardly better than predicting no change. Barriers for electrons failed the same check (1.6 eV off, no better than no change), and oxynitrides, the interface's own dipole and the other properties are unchecked.", "properties": {"barrier for holes": {"bar": "missed, with an error in a change of 0.63 eV, where 0.5 was allowed and predicting no change gives 1.03", "least_change_taken_as_resolved": "0.65 eV"}}, "failed": {"barrier for electrons": "an error in a change of 1.63 eV, against a bar of 0.50 and 1.60 for predicting no change"}}, "known_limit": "Against 12 measured cases on GaN and SiC, ten of this method's conduction edges were within about 0.8 eV, as often high as low. MgO's was about 3 eV too low, and that of an oxide of Al and Ti 1.5 eV too high. So a change in the barrier for electrons between insulators was no better than predicting none. Where our DFT code holds a lanthanide's 4f shell in the core, it uses pslibrary's PAW files with an added f projector. That projector was set by agreement with VASP, so a repeat in VASP isn't wholly independent.", "caveats": ["The learned potential treated Sm as Y. DFT has Sm with its 4f shell in the core, so the edges leave out any 4f levels.", "By our own rule, a cell is partly crystallised if its cations' strongest Bragg peak is over half a perfect crystal's. Glassy ones have 0.15 to 0.4 of it, and some lie between.", "The hybrid's gaps of these glasses can miss those of real films by about 2 eV either way. Silica's is 9.9 eV against a measured 8.9 (Afanas'ev and Stesmans, 2000), and MgO's barriers on GaN are 2.3 eV for holes and 0.1 for electrons, against a measured 1.2 and 2.8 (Supardan and colleagues, 2019)."], "quench_ps": 13.8, "partly_crystallised": false, "strongest_bragg_peak_of_the_cations": 0.412, "barriers_ev": {"electrons": 0.139, "holes": 0.381}, "r2scan_gap_at_one_k_point_ev": 1.389, "largest_force_left_ev_angstrom": 0.093, "structure_from_learned_potential": {"lattice_angstrom": [[9.228, 5.328, 0.0], [-9.228, 5.328, 0.0], [0.0, 0.0, 44.89]], "sites_fractional": [["Si", 0.0029, 0.5059, 0.61], ["Si", 0.1589, 0.8325, 0.6104], ["Si", 0.0036, 0.0034, 0.6103], ["Si", 0.1689, 0.3377, 0.6082], ["Si", 0.3335, 0.6758, 0.61], ["Si", 0.337, 0.1697, 0.6136], ["Si", 0.5007, 0.5035, 0.6121], ["Si", 0.6637, 0.8338, 0.6109], ["Si", 0.5107, 0.0106, 0.6104], ["Si", 0.6758, 0.3425, 0.6143], ["Si", 0.8322, 0.6761, 0.6097], ["Si", 0.8396, 0.1708, 0.6125], ["C", 0.1668, 0.6709, 0.5957], ["C", 0.3345, 0.0017, 0.5983], ["C", 0.1715, 0.1703, 0.597], ["C", 0.3364, 0.5073, 0.5968], ["C", 0.502, 0.8395, 0.5961], ["C", 0.5027, 0.3361, 0.5987], ["C", 0.663, 0.6684, 0.5961], ["C", 0.834, 0.0009, 0.5971], ["C", 0.6744, 0.1757, 0.597], ["C", 0.8363, 0.5075, 0.5969], ["C", 1.0, 0.8381, 0.5951], ["C", 0.0017, 0.3379, 0.5961], ["Si", 0.1664, 0.6674, 0.5541], ["Si", 0.3336, 0.0006, 0.5553], ["Si", 0.1679, 0.1673, 0.5546], ["Si", 0.3338, 0.501, 0.5545], ["Si", 0.5006, 0.8346, 0.5543], ["Si", 0.5007, 0.3336, 0.5558], ["Si", 0.6657, 0.6666, 0.5545], ["Si", 0.8329, 0.9998, 0.555], ["Si", 0.6683, 0.1688, 0.5551], ["Si", 0.8333, 0.5007, 0.555], ["Si", 0.9999, 0.834, 0.5539], ["Si", 0.9999, 0.3338, 0.5543], ["C", 0.1667, 0.5, 0.5405], ["C", 0.3333, 0.8333, 0.5405], ["C", 0.1667, 1.0, 0.5405], ["C", 0.3333, 0.3333, 0.5405], ["C", 0.5, 0.6667, 0.5405], ["C", 0.5, 0.1667, 0.5405], ["C", 0.6667, 0.5, 0.5405], ["C", 0.8333, 0.8333, 0.5405], ["C", 0.6667, 1.0, 0.5405], ["C", 0.8333, 0.3333, 0.5405], ["C", 0.0, 0.6667, 0.5405], ["C", 0.0, 0.1667, 0.5405], ["Si", 0.1667, 0.5, 0.4983], ["Si", 0.3333, 0.8333, 0.4983], ["Si", 0.1667, 1.0, 0.4983], ["Si", 0.3333, 0.3333, 0.4983], ["Si", 0.5, 0.6667, 0.4983], ["Si", 0.5, 0.1667, 0.4983], ["Si", 0.6667, 0.5, 0.4983], ["Si", 0.8333, 0.8333, 0.4983], ["Si", 0.6667, 1.0, 0.4983], ["Si", 0.8333, 0.3333, 0.4983], ["Si", 0.0, 0.6667, 0.4983], ["Si", 0.0, 0.1667, 0.4983], ["C", 0.1667, 0.6667, 0.4842], ["C", 0.3333, 0.0, 0.4842], ["C", 0.1667, 0.1667, 0.4842], ["C", 0.3333, 0.5, 0.4842], ["C", 0.5, 0.8333, 0.4842], ["C", 0.5, 0.3333, 0.4842], ["C", 0.6667, 0.6667, 0.4842], ["C", 0.8333, 0.0, 0.4842], ["C", 0.6667, 0.1667, 0.4842], ["C", 0.8333, 0.5, 0.4842], ["C", 0.0, 0.8333, 0.4842], ["C", 0.0, 0.3333, 0.4842], ["Si", 0.1667, 0.6667, 0.4422], ["Si", 0.3333, 0.0, 0.4422], ["Si", 0.1667, 0.1667, 0.4422], ["Si", 0.3333, 0.5, 0.4422], ["Si", 0.5, 0.8333, 0.4422], ["Si", 0.5, 0.3333, 0.4422], ["Si", 0.6667, 0.6667, 0.4422], ["Si", 0.8333, 0.0, 0.4422], ["Si", 0.6667, 0.1667, 0.4422], ["Si", 0.8333, 0.5, 0.4422], ["Si", 0.0, 0.8333, 0.4422], ["Si", 0.0, 0.3333, 0.4422], ["C", 1.0, 0.5, 0.4283], ["C", 0.1667, 0.8333, 0.4283], ["C", 0.0, 0.0, 0.4283], ["C", 0.1667, 0.3333, 0.4283], ["C", 0.3333, 0.6667, 0.4283], ["C", 0.3333, 0.1667, 0.4283], ["C", 0.5, 0.5, 0.4283], ["C", 0.6667, 0.8333, 0.4283], ["C", 0.5, 1.0, 0.4283], ["C", 0.6667, 0.3333, 0.4283], ["C", 0.8333, 0.6667, 0.4283], ["C", 0.8333, 0.1667, 0.4283], ["Si", 1.0, 0.5, 0.3861], ["Si", 0.1667, 0.8333, 0.3861], ["Si", 0.0, 0.0, 0.3861], ["Si", 0.1667, 0.3333, 0.3861], ["Si", 0.3333, 0.6667, 0.3861], ["Si", 0.3333, 0.1667, 0.3861], ["Si", 0.5, 0.5, 0.3861], ["Si", 0.6667, 0.8333, 0.3861], ["Si", 0.5, 1.0, 0.3861], ["Si", 0.6667, 0.3333, 0.3861], ["Si", 0.8333, 0.6667, 0.3861], ["Si", 0.8333, 0.1667, 0.3861], ["C", 0.1667, 0.6667, 0.3721], ["C", 0.3333, 0.0, 0.3721], ["C", 0.1667, 0.1667, 0.3721], ["C", 0.3333, 0.5, 0.3721], ["C", 0.5, 0.8333, 0.3721], ["C", 0.5, 0.3333, 0.3721], ["C", 0.6667, 0.6667, 0.3721], ["C", 0.8333, 0.0, 0.3721], ["C", 0.6667, 0.1667, 0.3721], ["C", 0.8333, 0.5, 0.3721], ["C", 0.0, 0.8333, 0.3721], ["C", 0.0, 0.3333, 0.3721], ["H", 0.1667, 0.6667, 0.3482], ["H", 0.3333, 0.0, 0.3482], ["H", 0.1667, 0.1667, 0.3482], ["H", 0.3333, 0.5, 0.3482], ["H", 0.5, 0.8333, 0.3482], ["H", 0.5, 0.3333, 0.3482], ["H", 0.6667, 0.6667, 0.3482], ["H", 0.8333, 0.0, 0.3482], ["H", 0.6667, 0.1667, 0.3482], ["H", 0.8333, 0.5, 0.3482], ["H", 0.0, 0.8333, 0.3482], ["H", 0.0, 0.3333, 0.3482], ["Si", 0.9916, 0.4973, 0.9986], ["Si", 0.1709, 0.8381, 0.9968], ["Si", 0.001, 0.0059, 0.0001], ["Si", 0.1682, 0.3428, 0.9968], ["Si", 0.3271, 0.6661, 0.0002], ["Si", 0.3288, 0.1722, 0.9985], ["Si", 0.499, 0.502, 0.0004], ["Si", 0.6644, 0.8302, 0.0049], ["Si", 0.5094, 0.9985, 0.0008], ["Si", 0.6598, 0.3272, 0.9975], ["Si", 0.8347, 0.6724, 0.9991], ["Si", 0.834, 0.1685, 0.0003], ["C", 0.1611, 0.667, 0.0131], ["C", 0.3387, 0.0051, 0.0117], ["C", 0.1655, 0.1727, 0.0135], ["C", 0.3334, 0.5032, 0.014], ["C", 0.4962, 0.829, 0.0154], ["C", 0.4969, 0.3339, 0.0134], ["C", 0.6663, 0.6655, 0.0152], ["C", 0.8324, 0.0007, 0.0145], ["C", 0.6688, 0.1676, 0.0147], ["C", 0.8278, 0.4992, 0.0129], ["C", 0.0044, 0.8391, 0.0133], ["C", 0.9997, 0.3354, 0.0133], ["Si", 0.1649, 0.6666, 0.0554], ["Si", 0.334, 0.0012, 0.055], ["Si", 0.167, 0.1682, 0.0555], ["Si", 0.3328, 0.5, 0.0558], ["Si", 0.499, 0.8322, 0.057], ["Si", 0.4994, 0.333, 0.0555], ["Si", 0.6665, 0.6659, 0.0568], ["Si", 0.8334, 0.0002, 0.0567], ["Si", 0.6673, 0.1677, 0.0561], ["Si", 0.8324, 0.4996, 0.0551], ["Si", 0.0016, 0.8343, 0.0554], ["Si", 0.0003, 0.3341, 0.0555], ["C", 0.1667, 0.5, 0.07], ["C", 0.3333, 0.8333, 0.07], ["C", 0.1667, 1.0, 0.07], ["C", 0.3333, 0.3333, 0.07], ["C", 0.5, 0.6667, 0.07], ["C", 0.5, 0.1667, 0.07], ["C", 0.6667, 0.5, 0.07], ["C", 0.8333, 0.8333, 0.07], ["C", 0.6667, 1.0, 0.07], ["C", 0.8333, 0.3333, 0.07], ["C", 0.0, 0.6667, 0.07], ["C", 0.0, 0.1667, 0.07], ["Si", 0.1667, 0.5, 0.1122], ["Si", 0.3333, 0.8333, 0.1122], ["Si", 0.1667, 1.0, 0.1122], ["Si", 0.3333, 0.3333, 0.1122], ["Si", 0.5, 0.6667, 0.1122], ["Si", 0.5, 0.1667, 0.1122], ["Si", 0.6667, 0.5, 0.1122], ["Si", 0.8333, 0.8333, 0.1122], ["Si", 0.6667, 1.0, 0.1122], ["Si", 0.8333, 0.3333, 0.1122], ["Si", 0.0, 0.6667, 0.1122], ["Si", 0.0, 0.1667, 0.1122], ["C", 0.1667, 0.6667, 0.1262], ["C", 0.3333, 0.0, 0.1262], ["C", 0.1667, 0.1667, 0.1262], ["C", 0.3333, 0.5, 0.1262], ["C", 0.5, 0.8333, 0.1262], ["C", 0.5, 0.3333, 0.1262], ["C", 0.6667, 0.6667, 0.1262], ["C", 0.8333, 0.0, 0.1262], ["C", 0.6667, 0.1667, 0.1262], ["C", 0.8333, 0.5, 0.1262], ["C", 0.0, 0.8333, 0.1262], ["C", 0.0, 0.3333, 0.1262], ["Si", 0.1667, 0.6667, 0.1683], ["Si", 0.3333, 0.0, 0.1683], ["Si", 0.1667, 0.1667, 0.1683], ["Si", 0.3333, 0.5, 0.1683], ["Si", 0.5, 0.8333, 0.1683], ["Si", 0.5, 0.3333, 0.1683], ["Si", 0.6667, 0.6667, 0.1683], ["Si", 0.8333, 0.0, 0.1683], ["Si", 0.6667, 0.1667, 0.1683], ["Si", 0.8333, 0.5, 0.1683], ["Si", 0.0, 0.8333, 0.1683], ["Si", 0.0, 0.3333, 0.1683], ["C", 1.0, 0.5, 0.1822], ["C", 0.1667, 0.8333, 0.1822], ["C", 0.0, 0.0, 0.1822], ["C", 0.1667, 0.3333, 0.1822], ["C", 0.3333, 0.6667, 0.1822], ["C", 0.3333, 0.1667, 0.1822], ["C", 0.5, 0.5, 0.1822], ["C", 0.6667, 0.8333, 0.1822], ["C", 0.5, 1.0, 0.1822], ["C", 0.6667, 0.3333, 0.1822], ["C", 0.8333, 0.6667, 0.1822], ["C", 0.8333, 0.1667, 0.1822], ["Si", 1.0, 0.5, 0.2244], ["Si", 0.1667, 0.8333, 0.2244], ["Si", 0.0, 0.0, 0.2244], ["Si", 0.1667, 0.3333, 0.2244], ["Si", 0.3333, 0.6667, 0.2244], ["Si", 0.3333, 0.1667, 0.2244], ["Si", 0.5, 0.5, 0.2244], ["Si", 0.6667, 0.8333, 0.2244], ["Si", 0.5, 1.0, 0.2244], ["Si", 0.6667, 0.3333, 0.2244], ["Si", 0.8333, 0.6667, 0.2244], ["Si", 0.8333, 0.1667, 0.2244], ["C", 0.1667, 0.6667, 0.2384], ["C", 0.3333, 0.0, 0.2384], ["C", 0.1667, 0.1667, 0.2384], ["C", 0.3333, 0.5, 0.2384], ["C", 0.5, 0.8333, 0.2384], ["C", 0.5, 0.3333, 0.2384], ["C", 0.6667, 0.6667, 0.2384], ["C", 0.8333, 0.0, 0.2384], ["C", 0.6667, 0.1667, 0.2384], ["C", 0.8333, 0.5, 0.2384], ["C", 0.0, 0.8333, 0.2384], ["C", 0.0, 0.3333, 0.2384], ["H", 0.1667, 0.6667, 0.2622], ["H", 0.3333, 0.0, 0.2622], ["H", 0.1667, 0.1667, 0.2622], ["H", 0.3333, 0.5, 0.2622], ["H", 0.5, 0.8333, 0.2622], ["H", 0.5, 0.3333, 0.2622], ["H", 0.6667, 0.6667, 0.2622], ["H", 0.8333, 0.0, 0.2622], ["H", 0.6667, 0.1667, 0.2622], ["H", 0.8333, 0.5, 0.2622], ["H", 0.0, 0.8333, 0.2622], ["H", 0.0, 0.3333, 0.2622], ["N", 0.8298, 0.6905, 0.9622], ["Lu", 0.468, 0.6611, 0.6783], ["N", 0.9857, 0.6903, 0.899], ["N", 0.6735, 0.0704, 0.901], ["O", 0.4918, 0.5068, 0.6485], ["N", 0.7374, 0.5688, 0.8386], ["O", 0.0582, 0.8744, 0.8372], ["Lu", 0.6341, 0.032, 0.8075], ["N", 0.8601, 0.1738, 0.6497], ["N", 0.7488, 0.9077, 0.8431], ["N", 0.6919, 0.3569, 0.6521], ["O", 0.5426, 0.8143, 0.7899], ["O", 0.7102, 0.5329, 0.7054], ["O", 0.925, 0.9924, 0.9039], ["Lu", 0.8834, 0.5796, 0.6721], ["Sm", 0.4156, 0.0594, 0.9405], ["Sm", 0.1538, 0.2024, 0.9312], ["Sm", 0.6775, 0.5093, 0.9354], ["Sm", 0.7158, 0.9453, 0.9387], ["O", 0.1093, 0.312, 0.7642], ["O", 0.5066, 0.5118, 0.9637], ["N", 0.6513, 0.3555, 0.8946], ["Lu", 0.1875, 0.4686, 0.8655], ["O", 0.0159, 0.005, 0.6463], ["O", 0.4494, 0.6016, 0.8483], ["Lu", 0.3104, 0.6936, 0.8014], ["O", 0.8325, 0.1062, 0.7835], ["Sm", 0.3216, 0.4461, 0.7404], ["O", 0.9767, 0.6413, 0.7186], ["O", 0.9962, 0.0216, 0.9638], ["Sm", 0.8021, 0.2868, 0.9304], ["O", 0.3946, 0.9282, 0.7617], ["O", 0.1918, 0.1055, 0.7901], ["O", 0.2796, 0.4833, 0.6959], ["Sm", 0.5191, 0.3561, 0.6823], ["Lu", 0.6236, 0.3703, 0.8062], ["O", 0.7127, 0.0084, 0.7106], ["O", 0.3854, 0.7855, 0.7045], ["Sm", 0.4124, 0.1292, 0.7422], ["N", 0.838, 0.7784, 0.7815], ["Lu", 0.5271, 0.4594, 0.8703], ["O", 0.3034, 0.6334, 0.7569], ["O", 0.6569, 0.6417, 0.898], ["O", 0.4295, 0.2697, 0.8396], ["Lu", 0.8606, 0.1212, 0.8701], ["Sm", 0.1965, 0.7496, 0.7377], ["O", 0.2136, 0.4759, 0.8156], ["Sm", 0.9258, 0.152, 0.7348], ["Sm", 0.2905, 0.9857, 0.8053], ["O", 0.3118, 0.1714, 0.9613], ["Lu", 0.797, 0.7274, 0.7325], ["O", 0.0462, 0.1816, 0.6953], ["O", 0.9039, 0.3257, 0.7087], ["N", 0.5939, 0.2329, 0.7147], ["O", 0.2522, 0.9526, 0.7108], ["Sm", 0.5436, 0.1474, 0.8709], ["N", 0.8399, 0.4435, 0.7845], ["O", 0.3335, 0.0051, 0.895], ["Lu", 0.6975, 0.1785, 0.679], ["O", 0.8298, 0.6971, 0.6452], ["Sm", 0.6285, 0.684, 0.8086], ["O", 0.5726, 0.6814, 0.724], ["O", 0.8319, 0.1576, 0.9638], ["Sm", 0.1799, 0.8018, 0.8693], ["Sm", 0.8447, 0.7859, 0.8706], ["O", 0.0123, 0.5115, 0.6465], ["N", 0.1819, 0.3661, 0.9593], ["O", 0.529, 0.7696, 0.9207], ["Sm", 0.8638, 0.476, 0.8686], ["O", 0.6503, 0.8248, 0.6474], ["Lu", 0.1401, 0.6488, 0.9351], ["O", 0.0498, 0.2158, 0.8366], ["O", 0.4798, 0.4459, 0.7859], ["O", 0.5199, 0.1514, 0.7933], ["O", 0.3041, 0.3902, 0.8973], ["O", 0.9279, 0.9164, 0.7101], ["Sm", 0.3326, 0.8877, 0.6705], ["O", 0.1374, 0.8194, 0.6466], ["Sm", 0.9977, 0.8495, 0.9362], ["Sm", 0.1581, 0.0673, 0.6874], ["O", 0.3342, 0.6928, 0.6461], ["O", 0.5326, 0.9809, 0.9653], ["O", 0.977, 0.4859, 0.9616], ["O", 0.2644, 0.6611, 0.8933], ["O", 0.5279, 0.0227, 0.6469], ["Sm", 0.9553, 0.9968, 0.8068], ["O", 0.9759, 0.3556, 0.8904], ["O", 0.3351, 0.1643, 0.6505], ["O", 0.7495, 0.2222, 0.8395], ["N", 0.6415, 0.304, 0.96], ["Sm", 0.9783, 0.3437, 0.8013], ["O", 0.0681, 0.586, 0.8412], ["N", 0.1845, 0.8474, 0.9583], ["O", 0.3338, 0.2562, 0.7171], ["Lu", 0.8357, 0.9763, 0.6726], ["Sm", 0.0715, 0.3696, 0.6728], ["Lu", 0.3797, 0.5539, 0.9341], ["O", 0.4086, 0.9016, 0.8379], ["Lu", 0.278, 0.3106, 0.8113], ["O", 0.1554, 0.7611, 0.7876], ["Sm", 0.7983, 0.4174, 0.7347], ["Lu", 0.5325, 0.8479, 0.7404], ["O", 0.3163, 0.6683, 0.9639], ["Sm", 0.5207, 0.8037, 0.8748], ["Lu", 0.939, 0.6651, 0.805]]}, "structure_after_r2scan": {"lattice_angstrom": [[9.228, 5.328, 0.0], [-9.228, 5.328, 0.0], [0.0, 0.0, 44.89]], "sites_fractional": [["Si", 0.002, 0.5067, 0.6101], ["Si", 0.1614, 0.8339, 0.6105], ["Si", 0.9986, 0.9974, 0.6091], ["Si", 0.1681, 0.334, 0.6013], ["Si", 0.332, 0.6697, 0.6103], ["Si", 0.3356, 0.1666, 0.612], ["Si", 0.5035, 0.5006, 0.6107], ["Si", 0.6614, 0.8295, 0.6102], ["Si", 0.5084, 0.0073, 0.6098], ["Si", 0.6724, 0.3377, 0.6135], ["Si", 0.8327, 0.6741, 0.6095], ["Si", 0.8375, 0.1668, 0.6121], ["C", 0.1675, 0.6698, 0.5961], ["C", 0.3347, 0.0007, 0.5974], ["C", 0.1683, 0.1664, 0.5963], ["C", 0.3356, 0.5028, 0.5965], ["C", 0.4989, 0.8349, 0.5962], ["C", 0.5014, 0.3329, 0.5976], ["C", 0.6641, 0.6668, 0.5955], ["C", 0.8314, 0.9979, 0.5966], ["C", 0.6732, 0.1723, 0.5966], ["C", 0.8348, 0.5047, 0.5968], ["C", 0.0004, 0.8353, 0.5948], ["C", 0.0014, 0.3369, 0.5964], ["Si", 0.1667, 0.668, 0.5544], ["Si", 0.334, 0.0002, 0.555], ["Si", 0.1672, 0.1659, 0.5535], ["Si", 0.3344, 0.5011, 0.5535], ["Si", 0.4997, 0.834, 0.5545], ["Si", 0.5012, 0.3329, 0.5553], ["Si", 0.6665, 0.6665, 0.5542], ["Si", 0.8317, 0.9986, 0.5547], ["Si", 0.6678, 0.1677, 0.555], ["Si", 0.8332, 0.5008, 0.5549], ["Si", 0.9996, 0.833, 0.5538], ["Si", 0.9993, 0.3338, 0.5535], ["C", 0.1667, 0.5, 0.5405], ["C", 0.3333, 0.8333, 0.5405], ["C", 0.1667, 1.0, 0.5405], ["C", 0.3333, 0.3333, 0.5405], ["C", 0.5, 0.6667, 0.5405], ["C", 0.5, 0.1667, 0.5405], ["C", 0.6667, 0.5, 0.5405], ["C", 0.8333, 0.8333, 0.5405], ["C", 0.6667, 1.0, 0.5405], ["C", 0.8333, 0.3333, 0.5405], ["C", 0.0, 0.6667, 0.5405], ["C", 0.0, 0.1667, 0.5405], ["Si", 0.1667, 0.5, 0.4983], ["Si", 0.3333, 0.8333, 0.4983], ["Si", 0.1667, 1.0, 0.4983], ["Si", 0.3333, 0.3333, 0.4983], ["Si", 0.5, 0.6667, 0.4983], ["Si", 0.5, 0.1667, 0.4983], ["Si", 0.6667, 0.5, 0.4983], ["Si", 0.8333, 0.8333, 0.4983], ["Si", 0.6667, 1.0, 0.4983], ["Si", 0.8333, 0.3333, 0.4983], ["Si", 0.0, 0.6667, 0.4983], ["Si", 0.0, 0.1667, 0.4983], ["C", 0.1667, 0.6667, 0.4842], ["C", 0.3333, 0.0, 0.4842], ["C", 0.1667, 0.1667, 0.4842], ["C", 0.3333, 0.5, 0.4842], ["C", 0.5, 0.8333, 0.4842], ["C", 0.5, 0.3333, 0.4842], ["C", 0.6667, 0.6667, 0.4842], ["C", 0.8333, 0.0, 0.4842], ["C", 0.6667, 0.1667, 0.4842], ["C", 0.8333, 0.5, 0.4842], ["C", 0.0, 0.8333, 0.4842], ["C", 0.0, 0.3333, 0.4842], ["Si", 0.1667, 0.6667, 0.4422], ["Si", 0.3333, 0.0, 0.4422], ["Si", 0.1667, 0.1667, 0.4422], ["Si", 0.3333, 0.5, 0.4422], ["Si", 0.5, 0.8333, 0.4422], ["Si", 0.5, 0.3333, 0.4422], ["Si", 0.6667, 0.6667, 0.4422], ["Si", 0.8333, 0.0, 0.4422], ["Si", 0.6667, 0.1667, 0.4422], ["Si", 0.8333, 0.5, 0.4422], ["Si", 0.0, 0.8333, 0.4422], ["Si", 0.0, 0.3333, 0.4422], ["C", 1.0, 0.5, 0.4283], ["C", 0.1667, 0.8333, 0.4283], ["C", 0.0, 0.0, 0.4283], ["C", 0.1667, 0.3333, 0.4283], ["C", 0.3333, 0.6667, 0.4283], ["C", 0.3333, 0.1667, 0.4283], ["C", 0.5, 0.5, 0.4283], ["C", 0.6667, 0.8333, 0.4283], ["C", 0.5, 1.0, 0.4283], ["C", 0.6667, 0.3333, 0.4283], ["C", 0.8333, 0.6667, 0.4283], ["C", 0.8333, 0.1667, 0.4283], ["Si", 1.0, 0.5, 0.3861], ["Si", 0.1667, 0.8333, 0.3861], ["Si", 0.0, 0.0, 0.3861], ["Si", 0.1667, 0.3333, 0.3861], ["Si", 0.3333, 0.6667, 0.3861], ["Si", 0.3333, 0.1667, 0.3861], ["Si", 0.5, 0.5, 0.3861], ["Si", 0.6667, 0.8333, 0.3861], ["Si", 0.5, 1.0, 0.3861], ["Si", 0.6667, 0.3333, 0.3861], ["Si", 0.8333, 0.6667, 0.3861], ["Si", 0.8333, 0.1667, 0.3861], ["C", 0.1667, 0.6667, 0.3721], ["C", 0.3333, 0.0, 0.3721], ["C", 0.1667, 0.1667, 0.3721], ["C", 0.3333, 0.5, 0.3721], ["C", 0.5, 0.8333, 0.3721], ["C", 0.5, 0.3333, 0.3721], ["C", 0.6667, 0.6667, 0.3721], ["C", 0.8333, 0.0, 0.3721], ["C", 0.6667, 0.1667, 0.3721], ["C", 0.8333, 0.5, 0.3721], ["C", 0.0, 0.8333, 0.3721], ["C", 0.0, 0.3333, 0.3721], ["H", 0.1667, 0.6667, 0.3482], ["H", 0.3333, 0.0, 0.3482], ["H", 0.1667, 0.1667, 0.3482], ["H", 0.3333, 0.5, 0.3482], ["H", 0.5, 0.8333, 0.3482], ["H", 0.5, 0.3333, 0.3482], ["H", 0.6667, 0.6667, 0.3482], ["H", 0.8333, 0.0, 0.3482], ["H", 0.6667, 0.1667, 0.3482], ["H", 0.8333, 0.5, 0.3482], ["H", 0.0, 0.8333, 0.3482], ["H", 0.0, 0.3333, 0.3482], ["Si", 0.9911, 0.4945, 0.9999], ["Si", 0.1727, 0.8337, 0.9973], ["Si", 0.0004, 0.0005, 0.0002], ["Si", 0.1653, 0.3385, 0.9971], ["Si", 0.3283, 0.6614, 0.001], ["Si", 0.3276, 0.1677, 0.9987], ["Si", 0.4967, 0.4955, 0.0011], ["Si", 0.6631, 0.827, 0.0103], ["Si", 0.5104, 0.9964, 0.0011], ["Si", 0.6596, 0.3236, 0.998], ["Si", 0.8345, 0.6696, 0.9993], ["Si", 0.8335, 0.1668, 0.0016], ["C", 0.1623, 0.6634, 0.0135], ["C", 0.3389, 0.0019, 0.012], ["C", 0.1637, 0.1687, 0.0134], ["C", 0.3324, 0.4985, 0.0144], ["C", 0.4956, 0.8264, 0.016], ["C", 0.4963, 0.3295, 0.0137], ["C", 0.6649, 0.6618, 0.0152], ["C", 0.8314, 0.9967, 0.0147], ["C", 0.6684, 0.165, 0.0153], ["C", 0.8272, 0.4974, 0.0132], ["C", 0.0044, 0.8354, 0.0133], ["C", 0.9991, 0.333, 0.0141], ["Si", 0.1649, 0.6656, 0.0556], ["Si", 0.3344, 0.0011, 0.055], ["Si", 0.1668, 0.1676, 0.0554], ["Si", 0.3321, 0.4986, 0.056], ["Si", 0.4983, 0.8318, 0.0578], ["Si", 0.4988, 0.3319, 0.0556], ["Si", 0.6662, 0.6649, 0.0574], ["Si", 0.8337, 1.0, 0.0573], ["Si", 0.6671, 0.1676, 0.0564], ["Si", 0.8323, 0.4994, 0.0553], ["Si", 0.0021, 0.8336, 0.0554], ["Si", 0.0002, 0.3339, 0.0558], ["C", 0.1667, 0.5, 0.07], ["C", 0.3333, 0.8333, 0.07], ["C", 0.1667, 1.0, 0.07], ["C", 0.3333, 0.3333, 0.07], ["C", 0.5, 0.6667, 0.07], ["C", 0.5, 0.1667, 0.07], ["C", 0.6667, 0.5, 0.07], ["C", 0.8333, 0.8333, 0.07], ["C", 0.6667, 1.0, 0.07], ["C", 0.8333, 0.3333, 0.07], ["C", 0.0, 0.6667, 0.07], ["C", 0.0, 0.1667, 0.07], ["Si", 0.1667, 0.5, 0.1122], ["Si", 0.3333, 0.8333, 0.1122], ["Si", 0.1667, 1.0, 0.1122], ["Si", 0.3333, 0.3333, 0.1122], ["Si", 0.5, 0.6667, 0.1122], ["Si", 0.5, 0.1667, 0.1122], ["Si", 0.6667, 0.5, 0.1122], ["Si", 0.8333, 0.8333, 0.1122], ["Si", 0.6667, 1.0, 0.1122], ["Si", 0.8333, 0.3333, 0.1122], ["Si", 0.0, 0.6667, 0.1122], ["Si", 0.0, 0.1667, 0.1122], ["C", 0.1667, 0.6667, 0.1262], ["C", 0.3333, 0.0, 0.1262], ["C", 0.1667, 0.1667, 0.1262], ["C", 0.3333, 0.5, 0.1262], ["C", 0.5, 0.8333, 0.1262], ["C", 0.5, 0.3333, 0.1262], ["C", 0.6667, 0.6667, 0.1262], ["C", 0.8333, 0.0, 0.1262], ["C", 0.6667, 0.1667, 0.1262], ["C", 0.8333, 0.5, 0.1262], ["C", 0.0, 0.8333, 0.1262], ["C", 0.0, 0.3333, 0.1262], ["Si", 0.1667, 0.6667, 0.1683], ["Si", 0.3333, 0.0, 0.1683], ["Si", 0.1667, 0.1667, 0.1683], ["Si", 0.3333, 0.5, 0.1683], ["Si", 0.5, 0.8333, 0.1683], ["Si", 0.5, 0.3333, 0.1683], ["Si", 0.6667, 0.6667, 0.1683], ["Si", 0.8333, 0.0, 0.1683], ["Si", 0.6667, 0.1667, 0.1683], ["Si", 0.8333, 0.5, 0.1683], ["Si", 0.0, 0.8333, 0.1683], ["Si", 0.0, 0.3333, 0.1683], ["C", 1.0, 0.5, 0.1822], ["C", 0.1667, 0.8333, 0.1822], ["C", 0.0, 0.0, 0.1822], ["C", 0.1667, 0.3333, 0.1822], ["C", 0.3333, 0.6667, 0.1822], ["C", 0.3333, 0.1667, 0.1822], ["C", 0.5, 0.5, 0.1822], ["C", 0.6667, 0.8333, 0.1822], ["C", 0.5, 1.0, 0.1822], ["C", 0.6667, 0.3333, 0.1822], ["C", 0.8333, 0.6667, 0.1822], ["C", 0.8333, 0.1667, 0.1822], ["Si", 1.0, 0.5, 0.2244], ["Si", 0.1667, 0.8333, 0.2244], ["Si", 0.0, 0.0, 0.2244], ["Si", 0.1667, 0.3333, 0.2244], ["Si", 0.3333, 0.6667, 0.2244], ["Si", 0.3333, 0.1667, 0.2244], ["Si", 0.5, 0.5, 0.2244], ["Si", 0.6667, 0.8333, 0.2244], ["Si", 0.5, 1.0, 0.2244], ["Si", 0.6667, 0.3333, 0.2244], ["Si", 0.8333, 0.6667, 0.2244], ["Si", 0.8333, 0.1667, 0.2244], ["C", 0.1667, 0.6667, 0.2384], ["C", 0.3333, 0.0, 0.2384], ["C", 0.1667, 0.1667, 0.2384], ["C", 0.3333, 0.5, 0.2384], ["C", 0.5, 0.8333, 0.2384], ["C", 0.5, 0.3333, 0.2384], ["C", 0.6667, 0.6667, 0.2384], ["C", 0.8333, 0.0, 0.2384], ["C", 0.6667, 0.1667, 0.2384], ["C", 0.8333, 0.5, 0.2384], ["C", 0.0, 0.8333, 0.2384], ["C", 0.0, 0.3333, 0.2384], ["H", 0.1667, 0.6667, 0.2622], ["H", 0.3333, 0.0, 0.2622], ["H", 0.1667, 0.1667, 0.2622], ["H", 0.3333, 0.5, 0.2622], ["H", 0.5, 0.8333, 0.2622], ["H", 0.5, 0.3333, 0.2622], ["H", 0.6667, 0.6667, 0.2622], ["H", 0.8333, 0.0, 0.2622], ["H", 0.6667, 0.1667, 0.2622], ["H", 0.8333, 0.5, 0.2622], ["H", 0.0, 0.8333, 0.2622], ["H", 0.0, 0.3333, 0.2622], ["N", 0.8236, 0.6884, 0.9624], ["Lu", 0.4805, 0.6481, 0.679], ["N", 0.9853, 0.6493, 0.9006], ["N", 0.6872, 0.0473, 0.9009], ["O", 0.4979, 0.5048, 0.6465], ["N", 0.7405, 0.5285, 0.8373], ["O", 0.0588, 0.8312, 0.8361], ["Lu", 0.6465, 0.9842, 0.8112], ["N", 0.8632, 0.1733, 0.6491], ["N", 0.7528, 0.8776, 0.8408], ["N", 0.6835, 0.3468, 0.6513], ["O", 0.5391, 0.7797, 0.7884], ["O", 0.69, 0.5171, 0.704], ["O", 0.9283, 0.968, 0.9027], ["Lu", 0.861, 0.5566, 0.6711], ["Sm", 0.4238, 0.0599, 0.9401], ["Sm", 0.1426, 0.192, 0.9299], ["Sm", 0.6748, 0.4991, 0.9351], ["Sm", 0.7301, 0.9348, 0.9402], ["O", 0.1108, 0.2588, 0.766], ["O", 0.5038, 0.5, 0.9648], ["N", 0.6444, 0.3197, 0.8945], ["Lu", 0.1993, 0.4327, 0.8655], ["O", 0.0053, 0.9952, 0.6447], ["O", 0.4486, 0.5593, 0.8465], ["Lu", 0.3099, 0.6503, 0.8032], ["O", 0.8263, 0.0648, 0.7824], ["Sm", 0.3276, 0.4168, 0.7413], ["O", 0.959, 0.6332, 0.7169], ["O", 0.989, 0.0087, 0.9639], ["Sm", 0.8148, 0.2824, 0.9309], ["O", 0.3839, 0.8965, 0.7621], ["O", 0.2056, 0.0673, 0.7874], ["O", 0.3097, 0.448, 0.6927], ["Sm", 0.4913, 0.336, 0.6814], ["Lu", 0.6261, 0.3268, 0.8062], ["O", 0.694, 0.9908, 0.7077], ["O", 0.3706, 0.7413, 0.7063], ["Sm", 0.3981, 0.1048, 0.7442], ["N", 0.8406, 0.7368, 0.7795], ["Lu", 0.523, 0.4195, 0.8698], ["O", 0.2836, 0.5877, 0.7584], ["O", 0.652, 0.6189, 0.8932], ["O", 0.4276, 0.2365, 0.8385], ["Lu", 0.8749, 0.0936, 0.8701], ["Sm", 0.1801, 0.7117, 0.7393], ["O", 0.2232, 0.434, 0.8145], ["Sm", 0.9192, 0.1304, 0.7335], ["Sm", 0.2984, 0.9449, 0.8072], ["O", 0.3079, 0.1639, 0.9618], ["Lu", 0.7989, 0.712, 0.7309], ["O", 0.0448, 0.1701, 0.6928], ["O", 0.9096, 0.3231, 0.7081], ["N", 0.5834, 0.2113, 0.7141], ["O", 0.2454, 0.9217, 0.7122], ["Sm", 0.5465, 0.1069, 0.8697], ["N", 0.8398, 0.409, 0.7841], ["O", 0.3336, 0.9716, 0.8945], ["Lu", 0.6923, 0.173, 0.6774], ["O", 0.8312, 0.6929, 0.6451], ["Sm", 0.6214, 0.6361, 0.8048], ["O", 0.5742, 0.6688, 0.7263], ["O", 0.8366, 0.1536, 0.9655], ["Sm", 0.1872, 0.7611, 0.87], ["Sm", 0.8545, 0.7586, 0.8678], ["O", 0.0088, 0.51, 0.6464], ["N", 0.174, 0.3612, 0.9595], ["O", 0.5438, 0.7444, 0.9246], ["Sm", 0.8635, 0.4357, 0.8676], ["O", 0.6464, 0.8186, 0.6468], ["Lu", 0.1477, 0.6349, 0.9375], ["O", 0.0622, 0.1751, 0.8366], ["O", 0.4824, 0.3915, 0.782], ["O", 0.5362, 0.1048, 0.8001], ["O", 0.3226, 0.3694, 0.8985], ["O", 0.914, 0.913, 0.7116], ["Sm", 0.3367, 0.8665, 0.6721], ["O", 0.1468, 0.8294, 0.6467], ["Sm", 0.0032, 0.8349, 0.935], ["Sm", 0.1442, 0.0309, 0.6861], ["O", 0.3295, 0.6666, 0.6467], ["O", 0.5382, 0.9748, 0.9661], ["O", 0.9762, 0.484, 0.9631], ["O", 0.271, 0.6198, 0.8965], ["O", 0.5263, 0.0185, 0.6463], ["Sm", 0.963, 0.9665, 0.8024], ["O", 0.0001, 0.3092, 0.8922], ["O", 0.3243, 0.1588, 0.6484], ["O", 0.7759, 0.1972, 0.8401], ["N", 0.6431, 0.2962, 0.9607], ["Sm", 0.9801, 0.3103, 0.8024], ["O", 0.0812, 0.5379, 0.8421], ["N", 0.1902, 0.8378, 0.9592], ["O", 0.3098, 0.2138, 0.7168], ["Lu", 0.8301, 0.9723, 0.6711], ["Sm", 0.0803, 0.3695, 0.6729], ["Lu", 0.3734, 0.536, 0.9347], ["O", 0.4154, 0.8513, 0.8403], ["Lu", 0.2777, 0.267, 0.81], ["O", 0.1544, 0.7144, 0.7904], ["Sm", 0.7846, 0.4009, 0.7346], ["Lu", 0.5305, 0.8336, 0.7403], ["O", 0.3263, 0.6636, 0.9649], ["Sm", 0.5347, 0.762, 0.8764], ["Lu", 0.9361, 0.628, 0.8041]]}, "definitions": "The barrier for holes is the channel's valence edge less the insulator's, and that for electrons is the insulator's conduction edge less the channel's. By our own rule, the glass's valence edge passes over one filled level for every 20 anions, which in oxides usually puts it 0.2 to 0.7 eV under the highest, and with nitrogen can put it further. Its conduction edge passes over up to as many empty levels that are spread over fewer than ten atoms.", "run_times": ["r²SCAN and HSE06 on the channel's crystal in our DFT code (8 atoms): 8 s on 16 vCPUs (Intel Xeon).", "melt, quench and vibrations of the glass with PET-MAD, 6 runs (99 atoms): 1,732 to 2,058 s each on 4 vCPUs (AMD EPYC).", "r²SCAN relaxation of the glass in our DFT code, 6 runs (99 atoms): 402 to 1,537 s each on 16 vCPUs (Intel Xeon).", "levels of the glass in our DFT code, once with HSE06 and twice with dielectric-dependent PBE0, 6 runs (99 atoms): 718 to 1,061 s each on 16 vCPUs (Intel Xeon).", "melt and quench of the insulator on the channel with PET-MAD, 10 runs (273 atoms): 756 to 3,607 s each on 16 vCPUs (AMD EPYC, Intel Xeon).", "r²SCAN relaxation of the stack in our DFT code, 10 runs (369 atoms): 290 to 799 s each on 16 vCPUs (Intel Xeon)."]}